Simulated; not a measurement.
{"material": "amorphous In₀.₇La₀.₃O₁.₅ on 4H-SiC", "family": "amorphous insulators on GaN and silicon carbide", "design": {"channel": "4H-SiC", "host": "In", "guest": "La", "share": 0.3, "nitrogen": 0}, "what": "one periodic stack of amorphous In₀.₇La₀.₃O₁.₅ and 4H-SiC(0001), with two interfaces", "formula": "In28La12C120H24O72Si120", "method": "Quenched from the melt with the learned potential PET-MAD, and partly relaxed in r²SCAN with the channel's inner planes held. The barriers use this stack's line-up, HSE06 edges for the channel, and dielectric-dependent PBE0 edges for the vibrating glass. The channel is two mirrored halves, whose backs are capped with hydrogen and face each other across a gap.", "check_against_measurements": {"summary": "Barriers for holes were compared with 18 photoemission values from three groups, mostly of simple oxides on GaN. A change of insulator within one group's values was 0.63 eV off, against 1.03 eV for predicting no change, but among the metal oxides alone it was hardly better than predicting no change. Barriers for electrons failed the same check (1.6 eV off, no better than no change), and oxynitrides, the interface's own dipole and the other properties are unchecked.", "properties": {"barrier for holes": {"bar": "missed, with an error in a change of 0.63 eV, where 0.5 was allowed and predicting no change gives 1.03", "least_change_taken_as_resolved": "0.65 eV"}}, "failed": {"barrier for electrons": "an error in a change of 1.63 eV, against a bar of 0.50 and 1.60 for predicting no change"}}, "known_limit": "Against 12 measured cases on GaN and SiC, ten of this method's conduction edges were within about 0.8 eV, as often high as low. MgO's was about 3 eV too low, and that of an oxide of Al and Ti 1.5 eV too high. So a change in the barrier for electrons between insulators was no better than predicting none.", "caveats": ["By our own rule, a cell is partly crystallised if its cations' strongest Bragg peak is over half a perfect crystal's. Glassy ones have 0.15 to 0.4 of it, and some lie between.", "The hybrid's gaps of these glasses can miss those of real films by about 2 eV either way. Silica's is 9.9 eV against a measured 8.9 (Afanas'ev and Stesmans, 2000), and MgO's barriers on GaN are 2.3 eV for holes and 0.1 for electrons, against a measured 1.2 and 2.8 (Supardan and colleagues, 2019)."], "quench_ps": 13.8, "partly_crystallised": false, "strongest_bragg_peak_of_the_cations": 0.416, "barriers_ev": {"electrons": -2.211, "holes": 2.397}, "r2scan_gap_at_one_k_point_ev": 0.634, "largest_force_left_ev_angstrom": 0.095, "structure_from_learned_potential": {"lattice_angstrom": [[9.228, 5.328, 0.0], [-9.228, 5.328, 0.0], [0.0, 0.0, 46.194]], "sites_fractional": [["Si", 0.002, 0.5019, 0.5938], ["Si", 0.1706, 0.8357, 0.5934], ["Si", 0.9994, 0.9997, 0.5942], ["Si", 0.169, 0.3379, 0.5929], ["Si", 0.3356, 0.6727, 0.5928], ["Si", 0.3339, 0.1684, 0.5946], ["Si", 0.5016, 0.5007, 0.5928], ["Si", 0.6669, 0.8278, 0.5933], ["Si", 0.5049, 0.9992, 0.5934], ["Si", 0.6686, 0.3335, 0.5946], ["Si", 0.835, 0.6664, 0.5934], ["Si", 0.8372, 0.1696, 0.5944], ["C", 0.1685, 0.6693, 0.5795], ["C", 0.3372, 0.0026, 0.5803], ["C", 0.1667, 0.1674, 0.5806], ["C", 0.3358, 0.504, 0.5797], ["C", 0.5034, 0.8339, 0.5792], ["C", 0.5007, 0.333, 0.5803], ["C", 0.6688, 0.6646, 0.5791], ["C", 0.8336, 0.9993, 0.5805], ["C", 0.6696, 0.1679, 0.5801], ["C", 0.8338, 0.5001, 0.5801], ["C", 0.0021, 0.8346, 0.5803], ["C", 0.0021, 0.335, 0.5796], ["Si", 0.1668, 0.6671, 0.5388], ["Si", 0.3342, 0.0007, 0.5392], ["Si", 0.1665, 0.1665, 0.5392], ["Si", 0.3336, 0.5008, 0.5388], ["Si", 0.5007, 0.8336, 0.5387], ["Si", 0.5002, 0.333, 0.5392], ["Si", 0.6671, 0.6661, 0.5386], ["Si", 0.8333, 0.0001, 0.5393], ["Si", 0.6673, 0.167, 0.5392], ["Si", 0.833, 0.4997, 0.5392], ["Si", 0.0002, 0.8335, 0.5391], ["Si", 1.0, 0.3334, 0.539], ["C", 0.1667, 0.5, 0.5252], ["C", 0.3333, 0.8333, 0.5252], ["C", 0.1667, 1.0, 0.5252], ["C", 0.3333, 0.3333, 0.5252], ["C", 0.5, 0.6667, 0.5252], ["C", 0.5, 0.1667, 0.5252], ["C", 0.6667, 0.5, 0.5252], ["C", 0.8333, 0.8333, 0.5252], ["C", 0.6667, 1.0, 0.5252], ["C", 0.8333, 0.3333, 0.5252], ["C", 0.0, 0.6667, 0.5252], ["C", 0.0, 0.1667, 0.5252], ["Si", 0.1667, 0.5, 0.4842], ["Si", 0.3333, 0.8333, 0.4842], ["Si", 0.1667, 1.0, 0.4842], ["Si", 0.3333, 0.3333, 0.4842], ["Si", 0.5, 0.6667, 0.4842], ["Si", 0.5, 0.1667, 0.4842], ["Si", 0.6667, 0.5, 0.4842], ["Si", 0.8333, 0.8333, 0.4842], ["Si", 0.6667, 1.0, 0.4842], ["Si", 0.8333, 0.3333, 0.4842], ["Si", 0.0, 0.6667, 0.4842], ["Si", 0.0, 0.1667, 0.4842], ["C", 0.1667, 0.6667, 0.4706], ["C", 0.3333, 0.0, 0.4706], ["C", 0.1667, 0.1667, 0.4706], ["C", 0.3333, 0.5, 0.4706], ["C", 0.5, 0.8333, 0.4706], ["C", 0.5, 0.3333, 0.4706], ["C", 0.6667, 0.6667, 0.4706], ["C", 0.8333, 0.0, 0.4706], ["C", 0.6667, 0.1667, 0.4706], ["C", 0.8333, 0.5, 0.4706], ["C", 0.0, 0.8333, 0.4706], ["C", 0.0, 0.3333, 0.4706], ["Si", 0.1667, 0.6667, 0.4297], ["Si", 0.3333, 0.0, 0.4297], ["Si", 0.1667, 0.1667, 0.4297], ["Si", 0.3333, 0.5, 0.4297], ["Si", 0.5, 0.8333, 0.4297], ["Si", 0.5, 0.3333, 0.4297], ["Si", 0.6667, 0.6667, 0.4297], ["Si", 0.8333, 0.0, 0.4297], ["Si", 0.6667, 0.1667, 0.4297], ["Si", 0.8333, 0.5, 0.4297], ["Si", 0.0, 0.8333, 0.4297], ["Si", 0.0, 0.3333, 0.4297], ["C", 1.0, 0.5, 0.4162], ["C", 0.1667, 0.8333, 0.4162], ["C", 0.0, 0.0, 0.4162], ["C", 0.1667, 0.3333, 0.4162], ["C", 0.3333, 0.6667, 0.4162], ["C", 0.3333, 0.1667, 0.4162], ["C", 0.5, 0.5, 0.4162], ["C", 0.6667, 0.8333, 0.4162], ["C", 0.5, 1.0, 0.4162], ["C", 0.6667, 0.3333, 0.4162], ["C", 0.8333, 0.6667, 0.4162], ["C", 0.8333, 0.1667, 0.4162], ["Si", 1.0, 0.5, 0.3752], ["Si", 0.1667, 0.8333, 0.3752], ["Si", 0.0, 0.0, 0.3752], ["Si", 0.1667, 0.3333, 0.3752], ["Si", 0.3333, 0.6667, 0.3752], ["Si", 0.3333, 0.1667, 0.3752], ["Si", 0.5, 0.5, 0.3752], ["Si", 0.6667, 0.8333, 0.3752], ["Si", 0.5, 1.0, 0.3752], ["Si", 0.6667, 0.3333, 0.3752], ["Si", 0.8333, 0.6667, 0.3752], ["Si", 0.8333, 0.1667, 0.3752], ["C", 0.1667, 0.6667, 0.3616], ["C", 0.3333, 0.0, 0.3616], ["C", 0.1667, 0.1667, 0.3616], ["C", 0.3333, 0.5, 0.3616], ["C", 0.5, 0.8333, 0.3616], ["C", 0.5, 0.3333, 0.3616], ["C", 0.6667, 0.6667, 0.3616], ["C", 0.8333, 0.0, 0.3616], ["C", 0.6667, 0.1667, 0.3616], ["C", 0.8333, 0.5, 0.3616], ["C", 0.0, 0.8333, 0.3616], ["C", 0.0, 0.3333, 0.3616], ["H", 0.1667, 0.6667, 0.3384], ["H", 0.3333, 0.0, 0.3384], ["H", 0.1667, 0.1667, 0.3384], ["H", 0.3333, 0.5, 0.3384], ["H", 0.5, 0.8333, 0.3384], ["H", 0.5, 0.3333, 0.3384], ["H", 0.6667, 0.6667, 0.3384], ["H", 0.8333, 0.0, 0.3384], ["H", 0.6667, 0.1667, 0.3384], ["H", 0.8333, 0.5, 0.3384], ["H", 0.0, 0.8333, 0.3384], ["H", 0.0, 0.3333, 0.3384], ["Si", 0.9964, 0.5021, 0.9994], ["Si", 0.1648, 0.8333, 0.9994], ["Si", 0.9979, 0.0021, 0.9993], ["Si", 0.1646, 0.3373, 0.0005], ["Si", 0.3322, 0.6702, 0.9994], ["Si", 0.3323, 0.1693, 0.9993], ["Si", 0.4957, 0.5027, 0.9993], ["Si", 0.6656, 0.8336, 0.9986], ["Si", 0.5004, 0.9996, 0.9999], ["Si", 0.664, 0.3311, 0.9993], ["Si", 0.8277, 0.6635, 0.9995], ["Si", 0.8318, 0.1685, 0.9997], ["C", 0.1645, 0.6685, 0.0133], ["C", 0.332, 0.0011, 0.0127], ["C", 0.1652, 0.1686, 0.013], ["C", 0.3313, 0.5024, 0.0135], ["C", 0.5002, 0.8342, 0.0136], ["C", 0.4981, 0.3353, 0.0128], ["C", 0.6642, 0.6668, 0.0131], ["C", 0.8322, 0.0012, 0.0131], ["C", 0.6652, 0.1668, 0.0136], ["C", 0.8293, 0.4995, 0.0135], ["C", 0.9966, 0.8328, 0.0123], ["C", 0.9978, 0.3353, 0.0136], ["Si", 0.1664, 0.6671, 0.0541], ["Si", 0.3332, 0.0001, 0.0541], ["Si", 0.1664, 0.167, 0.0542], ["Si", 0.3332, 0.5006, 0.0543], ["Si", 0.5003, 0.8335, 0.0542], ["Si", 0.4998, 0.3339, 0.054], ["Si", 0.6662, 0.6666, 0.0541], ["Si", 0.833, 0.0001, 0.0541], ["Si", 0.6665, 0.1667, 0.0543], ["Si", 0.8325, 0.4999, 0.0542], ["Si", 0.9992, 0.8329, 0.054], ["Si", 0.9995, 0.3337, 0.0544], ["C", 0.1667, 0.5, 0.068], ["C", 0.3333, 0.8333, 0.068], ["C", 0.1667, 1.0, 0.068], ["C", 0.3333, 0.3333, 0.068], ["C", 0.5, 0.6667, 0.068], ["C", 0.5, 0.1667, 0.068], ["C", 0.6667, 0.5, 0.068], ["C", 0.8333, 0.8333, 0.068], ["C", 0.6667, 1.0, 0.068], ["C", 0.8333, 0.3333, 0.068], ["C", 0.0, 0.6667, 0.068], ["C", 0.0, 0.1667, 0.068], ["Si", 0.1667, 0.5, 0.109], ["Si", 0.3333, 0.8333, 0.109], ["Si", 0.1667, 1.0, 0.109], ["Si", 0.3333, 0.3333, 0.109], ["Si", 0.5, 0.6667, 0.109], ["Si", 0.5, 0.1667, 0.109], ["Si", 0.6667, 0.5, 0.109], ["Si", 0.8333, 0.8333, 0.109], ["Si", 0.6667, 1.0, 0.109], ["Si", 0.8333, 0.3333, 0.109], ["Si", 0.0, 0.6667, 0.109], ["Si", 0.0, 0.1667, 0.109], ["C", 0.1667, 0.6667, 0.1227], ["C", 0.3333, 0.0, 0.1227], ["C", 0.1667, 0.1667, 0.1227], ["C", 0.3333, 0.5, 0.1227], ["C", 0.5, 0.8333, 0.1227], ["C", 0.5, 0.3333, 0.1227], ["C", 0.6667, 0.6667, 0.1227], ["C", 0.8333, 0.0, 0.1227], ["C", 0.6667, 0.1667, 0.1227], ["C", 0.8333, 0.5, 0.1227], ["C", 0.0, 0.8333, 0.1227], ["C", 0.0, 0.3333, 0.1227], ["Si", 0.1667, 0.6667, 0.1635], ["Si", 0.3333, 0.0, 0.1635], ["Si", 0.1667, 0.1667, 0.1635], ["Si", 0.3333, 0.5, 0.1635], ["Si", 0.5, 0.8333, 0.1635], ["Si", 0.5, 0.3333, 0.1635], ["Si", 0.6667, 0.6667, 0.1635], ["Si", 0.8333, 0.0, 0.1635], ["Si", 0.6667, 0.1667, 0.1635], ["Si", 0.8333, 0.5, 0.1635], ["Si", 0.0, 0.8333, 0.1635], ["Si", 0.0, 0.3333, 0.1635], ["C", 1.0, 0.5, 0.177], ["C", 0.1667, 0.8333, 0.177], ["C", 0.0, 0.0, 0.177], ["C", 0.1667, 0.3333, 0.177], ["C", 0.3333, 0.6667, 0.177], ["C", 0.3333, 0.1667, 0.177], ["C", 0.5, 0.5, 0.177], ["C", 0.6667, 0.8333, 0.177], ["C", 0.5, 1.0, 0.177], ["C", 0.6667, 0.3333, 0.177], ["C", 0.8333, 0.6667, 0.177], ["C", 0.8333, 0.1667, 0.177], ["Si", 1.0, 0.5, 0.218], ["Si", 0.1667, 0.8333, 0.218], ["Si", 0.0, 0.0, 0.218], ["Si", 0.1667, 0.3333, 0.218], ["Si", 0.3333, 0.6667, 0.218], ["Si", 0.3333, 0.1667, 0.218], ["Si", 0.5, 0.5, 0.218], ["Si", 0.6667, 0.8333, 0.218], ["Si", 0.5, 1.0, 0.218], ["Si", 0.6667, 0.3333, 0.218], ["Si", 0.8333, 0.6667, 0.218], ["Si", 0.8333, 0.1667, 0.218], ["C", 0.1667, 0.6667, 0.2317], ["C", 0.3333, 0.0, 0.2317], ["C", 0.1667, 0.1667, 0.2317], ["C", 0.3333, 0.5, 0.2317], ["C", 0.5, 0.8333, 0.2317], ["C", 0.5, 0.3333, 0.2317], ["C", 0.6667, 0.6667, 0.2317], ["C", 0.8333, 0.0, 0.2317], ["C", 0.6667, 0.1667, 0.2317], ["C", 0.8333, 0.5, 0.2317], ["C", 0.0, 0.8333, 0.2317], ["C", 0.0, 0.3333, 0.2317], ["H", 0.1667, 0.6667, 0.2548], ["H", 0.3333, 0.0, 0.2548], ["H", 0.1667, 0.1667, 0.2548], ["H", 0.3333, 0.5, 0.2548], ["H", 0.5, 0.8333, 0.2548], ["H", 0.5, 0.3333, 0.2548], ["H", 0.6667, 0.6667, 0.2548], ["H", 0.8333, 0.0, 0.2548], ["H", 0.6667, 0.1667, 0.2548], ["H", 0.8333, 0.5, 0.2548], ["H", 0.0, 0.8333, 0.2548], ["H", 0.0, 0.3333, 0.2548], ["O", 0.7731, 0.6783, 0.8215], ["O", 0.4748, 0.5473, 0.8454], ["In", 0.5074, 0.3676, 0.7054], ["La", 0.9161, 0.0452, 0.7336], ["In", 0.9387, 0.3842, 0.764], ["O", 0.736, 0.937, 0.8806], ["O", 0.3406, 0.9941, 0.6828], ["La", 0.2609, 0.5344, 0.808], ["La", 0.6676, 0.6999, 0.8769], ["O", 0.9092, 0.7774, 0.8973], ["O", 0.837, 0.6721, 0.6294], ["O", 0.3282, 0.1687, 0.9634], ["In", 0.316, 0.3738, 0.869], ["In", 0.3428, 0.57, 0.9309], ["O", 0.9262, 0.158, 0.6889], ["La", 0.0721, 0.5598, 0.8697], ["O", 0.1793, 0.5352, 0.6781], ["In", 0.6367, 0.472, 0.941], ["O", 0.4738, 0.5317, 0.6859], ["In", 0.5562, 0.2311, 0.8805], ["O", 0.4906, 0.5087, 0.9635], ["O", 0.1194, 0.5969, 0.7762], ["O", 0.9806, 0.181, 0.912], ["O", 0.2785, 0.2478, 0.7092], ["O", 0.3272, 0.3807, 0.9131], ["In", 0.7136, 0.2533, 0.8248], ["O", 0.339, 0.6864, 0.6286], ["O", 0.04, 0.2618, 0.7602], ["O", 0.1632, 0.8398, 0.9631], ["O", 0.4132, 0.7879, 0.6993], ["O", 0.352, 0.2007, 0.8625], ["In", 0.2241, 0.8202, 0.777], ["O", 0.3089, 0.5319, 0.7437], ["O", 0.9881, 0.5026, 0.9647], ["O", 0.3377, 0.3574, 0.7974], ["O", 0.1751, 0.0175, 0.9163], ["In", 0.1667, 0.1909, 0.9358], ["O", 0.775, 0.2762, 0.8687], ["O", 0.9644, 0.4706, 0.7215], ["In", 0.6095, 0.3124, 0.7647], ["O", 0.7498, 0.7899, 0.691], ["O", 0.523, 0.7101, 0.7863], ["O", 0.728, 0.2091, 0.7797], ["O", 0.9968, 0.9954, 0.6304], ["O", 0.9312, 0.439, 0.82], ["O", 0.1779, 0.8083, 0.7332], ["In", 0.6091, 0.9492, 0.7866], ["O", 0.1792, 0.3481, 0.6283], ["La", 0.8894, 0.3939, 0.669], ["La", 0.6792, 0.9871, 0.9293], ["O", 0.4984, 0.5048, 0.6284], ["O", 0.7946, 0.0096, 0.8112], ["La", 0.5505, 0.6922, 0.7317], ["O", 0.3337, 0.6809, 0.9648], ["O", 0.1625, 0.3434, 0.9646], ["O", 0.5098, 0.9911, 0.6288], ["O", 0.0537, 0.0248, 0.8395], ["O", 0.6589, 0.3236, 0.964], ["O", 0.6628, 0.8082, 0.6283], ["O", 0.0029, 0.0051, 0.9634], ["In", 0.2625, 0.3179, 0.7537], ["O", 0.1971, 0.813, 0.8792], ["O", 0.6491, 0.1524, 0.6816], ["In", 0.0071, 0.8351, 0.6558], ["O", 0.6665, 0.3286, 0.63], ["O", 0.6706, 0.8362, 0.9635], ["In", 0.3364, 0.5243, 0.6533], ["In", 0.1917, 0.6067, 0.7214], ["La", 0.7165, 0.9843, 0.662], ["In", 0.9047, 0.8945, 0.8031], ["In", 0.4928, 0.1494, 0.6521], ["O", 0.0033, 0.5053, 0.6282], ["O", 0.6293, 0.4459, 0.8971], ["In", 0.3443, 0.0044, 0.9397], ["O", 0.4877, 0.0398, 0.9051], ["O", 0.8315, 0.1713, 0.9642], ["In", 0.4151, 0.87, 0.8703], ["O", 0.197, 0.0903, 0.7623], ["O", 0.579, 0.3391, 0.8089], ["La", 0.9143, 0.1426, 0.8611], ["O", 0.0713, 0.8262, 0.8039], ["O", 0.0359, 0.6901, 0.6801], ["O", 0.4288, 0.9828, 0.7839], ["O", 0.5326, 0.4536, 0.7483], ["In", 0.5592, 0.5382, 0.8045], ["O", 0.1401, 0.3805, 0.8511], ["O", 0.8201, 0.6573, 0.963], ["In", 0.986, 0.828, 0.9393], ["In", 0.9904, 0.3483, 0.9394], ["La", 0.1251, 0.1837, 0.6662], ["In", 0.2387, 0.0297, 0.7208], ["In", 0.9115, 0.6069, 0.804], ["O", 0.8455, 0.1727, 0.6295], ["In", 0.6673, 0.6238, 0.6591], ["O", 0.4741, 0.7363, 0.9004], ["O", 0.5093, 0.0732, 0.843], ["O", 0.852, 0.8293, 0.7584], ["La", 0.9012, 0.6745, 0.7226], ["O", 0.4883, 0.1786, 0.7302], ["O", 0.5033, 0.9993, 0.9645], ["In", 0.5145, 0.0076, 0.714], ["O", 0.1737, 0.8413, 0.629], ["O", 0.6505, 0.9583, 0.74], ["O", 0.716, 0.4874, 0.6882], ["O", 0.8159, 0.5049, 0.765], ["In", 0.1018, 0.9353, 0.8749], ["O", 0.1349, 0.5087, 0.9109], ["O", 0.3302, 0.1703, 0.6303], ["In", 0.2561, 0.7673, 0.6637], ["O", 0.0471, 0.9628, 0.6956], ["O", 0.2949, 0.7048, 0.8396], ["La", 0.3179, 0.1254, 0.8139]]}, "structure_after_r2scan": {"lattice_angstrom": [[9.228, 5.328, 0.0], [-9.228, 5.328, 0.0], [0.0, 0.0, 46.194]], "sites_fractional": [["Si", 0.0026, 0.5024, 0.5937], ["Si", 0.1677, 0.8363, 0.5932], ["Si", 0.9977, 0.9992, 0.5943], ["Si", 0.169, 0.3375, 0.5936], ["Si", 0.3351, 0.6726, 0.592], ["Si", 0.336, 0.1673, 0.5946], ["Si", 0.5015, 0.4996, 0.592], ["Si", 0.6644, 0.8262, 0.5927], ["Si", 0.5039, 0.9967, 0.5928], ["Si", 0.6688, 0.3342, 0.5943], ["Si", 0.8347, 0.6655, 0.5925], ["Si", 0.8364, 0.1709, 0.5938], ["C", 0.1676, 0.67, 0.5795], ["C", 0.3364, 0.0013, 0.5803], ["C", 0.1672, 0.167, 0.5814], ["C", 0.3351, 0.5031, 0.5798], ["C", 0.5026, 0.8328, 0.5785], ["C", 0.5009, 0.3325, 0.5801], ["C", 0.6683, 0.6638, 0.5788], ["C", 0.8324, 0.9995, 0.5807], ["C", 0.6683, 0.1677, 0.5801], ["C", 0.8343, 0.4994, 0.5799], ["C", 0.0005, 0.8351, 0.5801], ["C", 0.0029, 0.3355, 0.5798], ["Si", 0.1666, 0.6673, 0.5387], ["Si", 0.334, 0.0004, 0.5391], ["Si", 0.1665, 0.1664, 0.5394], ["Si", 0.3334, 0.5006, 0.5387], ["Si", 0.5006, 0.8334, 0.5383], ["Si", 0.5003, 0.3328, 0.539], ["Si", 0.6669, 0.6659, 0.5384], ["Si", 0.8331, 0.9999, 0.5392], ["Si", 0.667, 0.1671, 0.5391], ["Si", 0.8331, 0.4993, 0.539], ["Si", 1.0, 0.8337, 0.5389], ["Si", 0.0004, 0.3336, 0.539], ["C", 0.1667, 0.5, 0.5252], ["C", 0.3333, 0.8333, 0.5252], ["C", 0.1667, 1.0, 0.5252], ["C", 0.3333, 0.3333, 0.5252], ["C", 0.5, 0.6667, 0.5252], ["C", 0.5, 0.1667, 0.5252], ["C", 0.6667, 0.5, 0.5252], ["C", 0.8333, 0.8333, 0.5252], ["C", 0.6667, 1.0, 0.5252], ["C", 0.8333, 0.3333, 0.5252], ["C", 0.0, 0.6667, 0.5252], ["C", 0.0, 0.1667, 0.5252], ["Si", 0.1667, 0.5, 0.4842], ["Si", 0.3333, 0.8333, 0.4842], ["Si", 0.1667, 1.0, 0.4842], ["Si", 0.3333, 0.3333, 0.4842], ["Si", 0.5, 0.6667, 0.4842], ["Si", 0.5, 0.1667, 0.4842], ["Si", 0.6667, 0.5, 0.4842], ["Si", 0.8333, 0.8333, 0.4842], ["Si", 0.6667, 1.0, 0.4842], ["Si", 0.8333, 0.3333, 0.4842], ["Si", 0.0, 0.6667, 0.4842], ["Si", 0.0, 0.1667, 0.4842], ["C", 0.1667, 0.6667, 0.4706], ["C", 0.3333, 0.0, 0.4706], ["C", 0.1667, 0.1667, 0.4706], ["C", 0.3333, 0.5, 0.4706], ["C", 0.5, 0.8333, 0.4706], ["C", 0.5, 0.3333, 0.4706], ["C", 0.6667, 0.6667, 0.4706], ["C", 0.8333, 0.0, 0.4706], ["C", 0.6667, 0.1667, 0.4706], ["C", 0.8333, 0.5, 0.4706], ["C", 0.0, 0.8333, 0.4706], ["C", 0.0, 0.3333, 0.4706], ["Si", 0.1667, 0.6667, 0.4297], ["Si", 0.3333, 0.0, 0.4297], ["Si", 0.1667, 0.1667, 0.4297], ["Si", 0.3333, 0.5, 0.4297], ["Si", 0.5, 0.8333, 0.4297], ["Si", 0.5, 0.3333, 0.4297], ["Si", 0.6667, 0.6667, 0.4297], ["Si", 0.8333, 0.0, 0.4297], ["Si", 0.6667, 0.1667, 0.4297], ["Si", 0.8333, 0.5, 0.4297], ["Si", 0.0, 0.8333, 0.4297], ["Si", 0.0, 0.3333, 0.4297], ["C", 1.0, 0.5, 0.4162], ["C", 0.1667, 0.8333, 0.4162], ["C", 0.0, 0.0, 0.4162], ["C", 0.1667, 0.3333, 0.4162], ["C", 0.3333, 0.6667, 0.4162], ["C", 0.3333, 0.1667, 0.4162], ["C", 0.5, 0.5, 0.4162], ["C", 0.6667, 0.8333, 0.4162], ["C", 0.5, 1.0, 0.4162], ["C", 0.6667, 0.3333, 0.4162], ["C", 0.8333, 0.6667, 0.4162], ["C", 0.8333, 0.1667, 0.4162], ["Si", 1.0, 0.5, 0.3752], ["Si", 0.1667, 0.8333, 0.3752], ["Si", 0.0, 0.0, 0.3752], ["Si", 0.1667, 0.3333, 0.3752], ["Si", 0.3333, 0.6667, 0.3752], ["Si", 0.3333, 0.1667, 0.3752], ["Si", 0.5, 0.5, 0.3752], ["Si", 0.6667, 0.8333, 0.3752], ["Si", 0.5, 1.0, 0.3752], ["Si", 0.6667, 0.3333, 0.3752], ["Si", 0.8333, 0.6667, 0.3752], ["Si", 0.8333, 0.1667, 0.3752], ["C", 0.1667, 0.6667, 0.3616], ["C", 0.3333, 0.0, 0.3616], ["C", 0.1667, 0.1667, 0.3616], ["C", 0.3333, 0.5, 0.3616], ["C", 0.5, 0.8333, 0.3616], ["C", 0.5, 0.3333, 0.3616], ["C", 0.6667, 0.6667, 0.3616], ["C", 0.8333, 0.0, 0.3616], ["C", 0.6667, 0.1667, 0.3616], ["C", 0.8333, 0.5, 0.3616], ["C", 0.0, 0.8333, 0.3616], ["C", 0.0, 0.3333, 0.3616], ["H", 0.1667, 0.6667, 0.3384], ["H", 0.3333, 0.0, 0.3384], ["H", 0.1667, 0.1667, 0.3384], ["H", 0.3333, 0.5, 0.3384], ["H", 0.5, 0.8333, 0.3384], ["H", 0.5, 0.3333, 0.3384], ["H", 0.6667, 0.6667, 0.3384], ["H", 0.8333, 0.0, 0.3384], ["H", 0.6667, 0.1667, 0.3384], ["H", 0.8333, 0.5, 0.3384], ["H", 0.0, 0.8333, 0.3384], ["H", 0.0, 0.3333, 0.3384], ["Si", 0.996, 0.4995, 0.9992], ["Si", 0.164, 0.8305, 0.9996], ["Si", 0.9973, 0.9998, 0.9999], ["Si", 0.1647, 0.3348, 0.0009], ["Si", 0.332, 0.6686, 0.9996], ["Si", 0.3325, 0.167, 0.9998], ["Si", 0.4961, 0.4996, 0.0006], ["Si", 0.6658, 0.8315, 0.0001], ["Si", 0.5007, 0.9974, 0.0005], ["Si", 0.6638, 0.3292, 0.9994], ["Si", 0.8276, 0.6617, 0.9999], ["Si", 0.8311, 0.1655, 0.9997], ["C", 0.1638, 0.6659, 0.0133], ["C", 0.332, 0.9988, 0.0128], ["C", 0.1652, 0.1666, 0.0131], ["C", 0.331, 0.5004, 0.0137], ["C", 0.4996, 0.8321, 0.014], ["C", 0.4983, 0.3328, 0.0133], ["C", 0.6643, 0.6644, 0.0137], ["C", 0.8325, 0.9998, 0.0135], ["C", 0.6654, 0.1651, 0.0136], ["C", 0.8296, 0.4978, 0.0134], ["C", 0.9964, 0.831, 0.0125], ["C", 0.9976, 0.333, 0.0133], ["Si", 0.1661, 0.6665, 0.0541], ["Si", 0.3332, 0.9995, 0.0542], ["Si", 0.1664, 0.1667, 0.0543], ["Si", 0.333, 0.5003, 0.0545], ["Si", 0.5, 0.8331, 0.0545], ["Si", 0.4998, 0.3332, 0.0543], ["Si", 0.6663, 0.6661, 0.0545], ["Si", 0.8332, 0.0002, 0.0543], ["Si", 0.6666, 0.1664, 0.0544], ["Si", 0.8325, 0.4996, 0.0542], ["Si", 0.999, 0.8324, 0.0541], ["Si", 0.9994, 0.3333, 0.0543], ["C", 0.1667, 0.5, 0.068], ["C", 0.3333, 0.8333, 0.068], ["C", 0.1667, 1.0, 0.068], ["C", 0.3333, 0.3333, 0.068], ["C", 0.5, 0.6667, 0.068], ["C", 0.5, 0.1667, 0.068], ["C", 0.6667, 0.5, 0.068], ["C", 0.8333, 0.8333, 0.068], ["C", 0.6667, 1.0, 0.068], ["C", 0.8333, 0.3333, 0.068], ["C", 0.0, 0.6667, 0.068], ["C", 0.0, 0.1667, 0.068], ["Si", 0.1667, 0.5, 0.109], ["Si", 0.3333, 0.8333, 0.109], ["Si", 0.1667, 1.0, 0.109], ["Si", 0.3333, 0.3333, 0.109], ["Si", 0.5, 0.6667, 0.109], ["Si", 0.5, 0.1667, 0.109], ["Si", 0.6667, 0.5, 0.109], ["Si", 0.8333, 0.8333, 0.109], ["Si", 0.6667, 1.0, 0.109], ["Si", 0.8333, 0.3333, 0.109], ["Si", 0.0, 0.6667, 0.109], ["Si", 0.0, 0.1667, 0.109], ["C", 0.1667, 0.6667, 0.1227], ["C", 0.3333, 0.0, 0.1227], ["C", 0.1667, 0.1667, 0.1227], ["C", 0.3333, 0.5, 0.1227], ["C", 0.5, 0.8333, 0.1227], ["C", 0.5, 0.3333, 0.1227], ["C", 0.6667, 0.6667, 0.1227], ["C", 0.8333, 0.0, 0.1227], ["C", 0.6667, 0.1667, 0.1227], ["C", 0.8333, 0.5, 0.1227], ["C", 0.0, 0.8333, 0.1227], ["C", 0.0, 0.3333, 0.1227], ["Si", 0.1667, 0.6667, 0.1635], ["Si", 0.3333, 0.0, 0.1635], ["Si", 0.1667, 0.1667, 0.1635], ["Si", 0.3333, 0.5, 0.1635], ["Si", 0.5, 0.8333, 0.1635], ["Si", 0.5, 0.3333, 0.1635], ["Si", 0.6667, 0.6667, 0.1635], ["Si", 0.8333, 0.0, 0.1635], ["Si", 0.6667, 0.1667, 0.1635], ["Si", 0.8333, 0.5, 0.1635], ["Si", 0.0, 0.8333, 0.1635], ["Si", 0.0, 0.3333, 0.1635], ["C", 1.0, 0.5, 0.177], ["C", 0.1667, 0.8333, 0.177], ["C", 0.0, 0.0, 0.177], ["C", 0.1667, 0.3333, 0.177], ["C", 0.3333, 0.6667, 0.177], ["C", 0.3333, 0.1667, 0.177], ["C", 0.5, 0.5, 0.177], ["C", 0.6667, 0.8333, 0.177], ["C", 0.5, 1.0, 0.177], ["C", 0.6667, 0.3333, 0.177], ["C", 0.8333, 0.6667, 0.177], ["C", 0.8333, 0.1667, 0.177], ["Si", 1.0, 0.5, 0.218], ["Si", 0.1667, 0.8333, 0.218], ["Si", 0.0, 0.0, 0.218], ["Si", 0.1667, 0.3333, 0.218], ["Si", 0.3333, 0.6667, 0.218], ["Si", 0.3333, 0.1667, 0.218], ["Si", 0.5, 0.5, 0.218], ["Si", 0.6667, 0.8333, 0.218], ["Si", 0.5, 1.0, 0.218], ["Si", 0.6667, 0.3333, 0.218], ["Si", 0.8333, 0.6667, 0.218], ["Si", 0.8333, 0.1667, 0.218], ["C", 0.1667, 0.6667, 0.2317], ["C", 0.3333, 0.0, 0.2317], ["C", 0.1667, 0.1667, 0.2317], ["C", 0.3333, 0.5, 0.2317], ["C", 0.5, 0.8333, 0.2317], ["C", 0.5, 0.3333, 0.2317], ["C", 0.6667, 0.6667, 0.2317], ["C", 0.8333, 0.0, 0.2317], ["C", 0.6667, 0.1667, 0.2317], ["C", 0.8333, 0.5, 0.2317], ["C", 0.0, 0.8333, 0.2317], ["C", 0.0, 0.3333, 0.2317], ["H", 0.1667, 0.6667, 0.2548], ["H", 0.3333, 0.0, 0.2548], ["H", 0.1667, 0.1667, 0.2548], ["H", 0.3333, 0.5, 0.2548], ["H", 0.5, 0.8333, 0.2548], ["H", 0.5, 0.3333, 0.2548], ["H", 0.6667, 0.6667, 0.2548], ["H", 0.8333, 0.0, 0.2548], ["H", 0.6667, 0.1667, 0.2548], ["H", 0.8333, 0.5, 0.2548], ["H", 0.0, 0.8333, 0.2548], ["H", 0.0, 0.3333, 0.2548], ["O", 0.7913, 0.6816, 0.8191], ["O", 0.4876, 0.5275, 0.8448], ["In", 0.5219, 0.366, 0.707], ["La", 0.9433, 0.0478, 0.7316], ["In", 0.9637, 0.3875, 0.7629], ["O", 0.6766, 0.9329, 0.8742], ["O", 0.3586, 0.9875, 0.6832], ["La", 0.2932, 0.54, 0.8102], ["La", 0.6689, 0.6965, 0.876], ["O", 0.912, 0.7949, 0.8965], ["O", 0.8379, 0.6678, 0.6283], ["O", 0.3286, 0.1649, 0.9639], ["In", 0.3216, 0.3685, 0.8706], ["In", 0.3521, 0.5482, 0.9354], ["O", 0.9554, 0.1611, 0.6866], ["La", 0.1077, 0.5728, 0.8712], ["O", 0.1982, 0.5496, 0.6766], ["In", 0.6381, 0.4707, 0.9414], ["O", 0.4867, 0.5295, 0.6861], ["In", 0.5574, 0.2293, 0.8823], ["O", 0.49, 0.5001, 0.9647], ["O", 0.1237, 0.5893, 0.7845], ["O", 0.9752, 0.1652, 0.9118], ["O", 0.2979, 0.2462, 0.7096], ["O", 0.326, 0.3583, 0.9143], ["In", 0.7286, 0.2705, 0.8274], ["O", 0.3398, 0.6868, 0.6277], ["O", 0.0547, 0.2573, 0.7598], ["O", 0.1615, 0.8354, 0.9634], ["O", 0.4396, 0.7856, 0.7045], ["O", 0.3467, 0.1882, 0.8638], ["In", 0.2435, 0.8137, 0.7776], ["O", 0.321, 0.5339, 0.7455], ["O", 0.9863, 0.4971, 0.9642], ["O", 0.3515, 0.3572, 0.7968], ["O", 0.1769, 0.0067, 0.917], ["In", 0.1634, 0.1785, 0.9369], ["O", 0.7708, 0.2545, 0.8714], ["O", 0.9928, 0.4749, 0.7214], ["In", 0.6333, 0.3118, 0.7649], ["O", 0.7907, 0.7773, 0.6848], ["O", 0.5445, 0.71, 0.7862], ["O", 0.7569, 0.22, 0.7829], ["O", 0.9913, 0.9956, 0.631], ["O", 0.9275, 0.4653, 0.832], ["O", 0.1916, 0.8005, 0.7344], ["In", 0.6387, 0.9589, 0.7858], ["O", 0.1819, 0.3485, 0.6295], ["La", 0.9068, 0.385, 0.6683], ["La", 0.6677, 0.9677, 0.9309], ["O", 0.4982, 0.4978, 0.6279], ["O", 0.8127, 0.0076, 0.8114], ["La", 0.5682, 0.6938, 0.7338], ["O", 0.3333, 0.6768, 0.9649], ["O", 0.1643, 0.3392, 0.9646], ["O", 0.5088, 0.9835, 0.6282], ["O", 0.0558, 0.0223, 0.8399], ["O", 0.6569, 0.3198, 0.9641], ["O", 0.656, 0.803, 0.6277], ["O", 0.0022, 0.0018, 0.9638], ["In", 0.2771, 0.3178, 0.7537], ["O", 0.2222, 0.8275, 0.8719], ["O", 0.667, 0.1462, 0.6805], ["In", 0.989, 0.8267, 0.6574], ["O", 0.6681, 0.3342, 0.6302], ["O", 0.6729, 0.8323, 0.9653], ["In", 0.3509, 0.5321, 0.6524], ["In", 0.2206, 0.6162, 0.7192], ["La", 0.744, 0.9846, 0.6594], ["In", 0.9231, 0.8968, 0.8021], ["In", 0.5082, 0.1458, 0.6515], ["O", 0.0084, 0.5091, 0.6284], ["O", 0.632, 0.4418, 0.8976], ["In", 0.3457, 0.0008, 0.9409], ["O", 0.487, 0.0341, 0.9054], ["O", 0.83, 0.1639, 0.964], ["In", 0.4579, 0.9011, 0.8658], ["O", 0.2148, 0.0914, 0.7616], ["O", 0.59, 0.3391, 0.8078], ["La", 0.9107, 0.1347, 0.8628], ["O", 0.0974, 0.8395, 0.8028], ["O", 0.0434, 0.6905, 0.68], ["O", 0.4499, 0.9716, 0.7831], ["O", 0.5562, 0.457, 0.7492], ["In", 0.5808, 0.5361, 0.8034], ["O", 0.1497, 0.3763, 0.8508], ["O", 0.8196, 0.6551, 0.9631], ["In", 0.9841, 0.8253, 0.9396], ["In", 0.9908, 0.3414, 0.9398], ["La", 0.1585, 0.1804, 0.6644], ["In", 0.2587, 0.0249, 0.7214], ["In", 0.9384, 0.6162, 0.8044], ["O", 0.8434, 0.179, 0.6291], ["In", 0.67, 0.592, 0.6578], ["O", 0.5206, 0.6979, 0.9093], ["O", 0.5172, 0.093, 0.8409], ["O", 0.8678, 0.828, 0.7567], ["La", 0.9168, 0.67, 0.7223], ["O", 0.5096, 0.1762, 0.7309], ["O", 0.5049, 0.9944, 0.9648], ["In", 0.5388, 0.0077, 0.7136], ["O", 0.1639, 0.8453, 0.6289], ["O", 0.6826, 0.9662, 0.7397], ["O", 0.7253, 0.4701, 0.6889], ["O", 0.8403, 0.5049, 0.7656], ["In", 0.1176, 0.9414, 0.8747], ["O", 0.1491, 0.4989, 0.9124], ["O", 0.3395, 0.168, 0.6307], ["In", 0.2509, 0.7666, 0.6597], ["O", 0.0698, 0.9659, 0.697], ["O", 0.3436, 0.7036, 0.8445], ["La", 0.3265, 0.1267, 0.8145]]}, "definitions": "The barrier for holes is the channel's valence edge less the insulator's, and that for electrons is the insulator's conduction edge less the channel's. By our own rule, the glass's valence edge passes over one filled level for every 20 anions, which in oxides usually puts it 0.2 to 0.7 eV under the highest, and with nitrogen can put it further. Its conduction edge passes over up to as many empty levels that are spread over fewer than ten atoms.", "run_times": ["r²SCAN and HSE06 on the channel's crystal (8 atoms): 8 s on 16 vCPUs (Intel Xeon).", "melt, quench and vibrations of the glass with PET-MAD, 6 runs (110 atoms): 1,729 to 2,575 s each on 4 vCPUs (AMD EPYC).", "r²SCAN relaxation of the glass in the DFT code, 6 runs (110 atoms): 214 to 796 s each on 16 vCPUs (AMD EPYC, Intel Xeon).", "levels of the glass in the DFT code, once with HSE06 and twice with dielectric-dependent PBE0, 6 runs (110 atoms): 312 to 891 s each on 16 vCPUs (AMD EPYC, Intel Xeon).", "melt and quench of the insulator on the channel with PET-MAD, 10 runs (280 atoms): 978 to 2,287 s each on 16 vCPUs (AMD EPYC).", "r²SCAN relaxation of the stack in the DFT code, 10 runs (376 atoms): 266 to 1,070 s each on 16 vCPUs (AMD EPYC, Intel Xeon)."]}